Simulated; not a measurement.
{"formula": "PdAu5Zn8", "space_group": "I-4", "property": "Bader charges", "method": {"name": "r²SCAN, with Bader's analysis of the density", "program": "our DFT code", "known_error": "In our tests on over 100 crystals, our DFT code's and VASP's mean charges of an element differed by 0.01 e in the median, and by about 0.3 e at most, in perchlorates, where our DFT code's match a calculation with all the electrons."}, "notes": ["A Bader charge is not an oxidation state: in a salt it's usually smaller, and in an alloy it also counts how the atoms share the space.", "Our own script averages the atoms' charges, and gives any maximum of the density on a bond between two like atoms of a non-metal or metalloid to those atoms.", "Electrons between the atoms, as in an electride, count as an atom's unless the density has a maximum there.", "The values leave out spin–orbit coupling."], "values": {"mean_charges_e": {"Pd": -0.53, "Au": -0.74, "Zn": 0.53}, "mean_basin_volumes_Å3": {"Pd": 19.0, "Au": 21.8, "Zn": 12.3}}, "structure": {"cell": {"a": 7.703, "c": 7.621}, "sites": [["Pd", "2a", 0, 0, 0], ["Au", "2c", 0, 0.5, 0.25], ["Au", "8g", 0.1202, 0.269, 0.6355], ["Zn", "8g", 0.0719, 0.1623, 0.3023], ["Zn", "8g", 0.0928, 0.3215, 0.9742]], "relaxed_in": "r²SCAN", "starting_structure": "a calculated one from the Alexandria database"}, "ground_state": {"method": "r²SCAN", "program": "our DFT code", "energy_above_hull_meV_per_atom": 84, "magnetic_order": "none"}, "run_times": {"this_property": ["Our DFT code, r²SCAN single point with Bader charges (14 atoms, 500 k-points): 36 s on 16 vCPUs (Intel Xeon)."]}}